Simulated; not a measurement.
{"formula": "Y3Ru4Ge13", "space_group": "Pm-3n", "property": "surface energy and work function", "of": {"face": "(2 1 0)", "terminations": ["Ge (out of 3 Ge), with Ge at 0.23 Å beneath it as cut", "2 Ge (out of 3 Ge), with Ge at 0.22 Å beneath it as cut"]}, "method": {"name": "r²SCAN on a slab", "program": "dft", "known_error": "In our r²SCAN tests, work functions were 0.2 eV too low on average and up to 0.7 (37 faces of 16 crystals), and five elements' mean surface energies within 21% of measurement; compounds' are untested."}, "notes": ["The surface stress is rough: in our test on one face of a metal, it went from 0.8 to 1.9 N/m with the mesh and the thickness.", "The cut shares one plane's atoms unevenly between the two sides, and a face that ends in a whole plane can have very different values.", "The cut breaks 14.4 Y–Ge (3.18 to 3.21 Å), 7.7 Ge–Ge (2.63 to 2.98 Å), 6.6 Ru–Ge (2.47 Å) and 4.4 Y–Ru (3.18 Å) bonds per nm², for the two new faces together.", "The slab's two sides differ, so its energy and stress are their means, and any pair of numbers is in the order of the terminations.", "The slab is bare and stoichiometric. A learned potential (PET-OMat) chose its cut and starting positions, from which r²SCAN relaxed it, with its middle held. A reconstruction may have been missed, and no other thickness was tried."], "caution": "Some of these results are doubtful; see the notes after them.", "values": {"mean_surface_energy_J_per_m2": 1.14, "work_function_eV": [4.31, 4.22], "mean_tensile_surface_stress_averaged_over_directions_N_per_m": 0.7, "outer_atoms_move_out_from_slab_middle_A": [{"Ge": -0.2}, {"Ge": {"least": -0.26, "greatest": 0.94}}]}, "structure": {"cell": {"a": 8.995}, "sites": [["Y", "6c", 0.25, 0, 0.5], ["Ru", "8e", 0.25, 0.25, 0.25], ["Ge", "2a", 0, 0, 0], ["Ge", "24k", 0, 0.1462, 0.297]], "relaxed_in": "r²SCAN", "starting_structure": "a calculated one from the Materials Project", "slab": {"atoms": 120, "thickness_A": 12.1, "surface_cell": {"a": 9.0, "b": 20.11, "gamma": 90.0}}}, "ground_state": {"method": "r²SCAN", "program": "dft", "energy_above_hull_meV_per_atom": 62, "magnetic_order": "none"}, "notes_on_the_results": {"notes": ["Relaxing forms new Ge–Ge bonds of 2.47 Å in place of severed ones.", "It moves Ge atoms by up to 1.6 Å, so the values are of a face that has rearranged, and may no longer end as it was cut.", "Another cut of this face gives 1.12 J/m², as the mean of its two sides."]}, "run_times": {"this_property": ["The learned potential PET-OMat, first guess at the structure, which DFT may not use (40 atoms): 9 s on 4 vCPUs (AMD EPYC).", "The learned potential PET-OMat, screening and relaxations of candidate slabs, 5 runs: from 10 s (at most 112 atoms) to 3.9 min (at most 143 atoms, 1 face) on 16 vCPUs, summing to 12 min.", "r²SCAN relaxation in a fixed cell, 6 runs (cell with vacuum): from 92 s (80 atoms, 15 k-points, 7 steps) to 40 min (120 atoms, 10 k-points, 11 steps) on 16 vCPUs, summing to 86 min.", "r²SCAN single point, 9 runs: from 85 s (40 atoms, 392 k-points) to 8.9 min (120 atoms, 21 k-points, cell with vacuum) on 16 vCPUs, summing to 36 min.", "Together these used 36 vCPU-hours.", "These runs were for 6 cuts of its faces together."]}}